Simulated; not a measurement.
{"formula": "Ca4GeN4", "space_group": "P2_1/c", "property": "point defect", "of": {"defect": "Ge on N's site", "site": ["N", "4e", 0.4036, 0.5188, 0.6096]}, "method": {"name": "r²SCAN supercell at one k-point, searched from several starting structures in PBEsol, relaxed in VASP, given its energies by single points in our DFT code, corrected for its size, and set against HSE06's band edges", "program": "VASP 6.6.1 for the supercells' structures, with our DFT code for their energies, our DFT code for the band edges and the permittivity, and pydefect 0.10.1 for the correction", "known_error": "This sort of defect wasn't checked systematically, but donors' levels deeper than 0.1 eV were 0.4 eV from measured ones on average, and anion vacancies' 0.6 eV; formation energies were 0.5 eV off for Schottky and Frenkel pairs, nearly all in halides, and a like calculation of neutral oxygen vacancies was 0.8 eV off. All those tests but the oxygen vacancies' had VASP's energies for the supercells, and not our DFT code's. The cells weren't relaxed again in our DFT code, which would usually change the energies only slightly. A capture's relaxation and emission peak are more sensitive to that."}, "notes": ["N₂ is taken as no richer than at 1000 K and 1 bar, and all else is at 0 K.", "The remaining notes are on the crystal's structure and ground state.", "The gap in r²SCAN is typically 20 to 30% too narrow, by our tests."], "caution": "Some of these results are doubtful; see the notes after them.", "structure": {"cell": {"a": 9.232, "b": 6.027, "c": 11.107, "beta": 116.35}, "sites": [["Ca", "4e", 0.0476, 0.0766, 0.3793], ["Ca", "4e", 0.155, 0.0837, 0.1547], ["Ca", "4e", 0.3533, 0.656, 0.2303], ["Ca", "4e", 0.4222, 0.2443, 0.4557], ["Ge", "4e", 0.2304, 0.6405, 0.4473], ["N", "4e", 0.0884, 0.7466, 0.5144], ["N", "4e", 0.1643, 0.0846, 0.8135], ["N", "4e", 0.3024, 0.612, 0.8839], ["N", "4e", 0.4036, 0.5188, 0.6096]], "relaxed_in": "r²SCAN", "starting_structure": "a measured one from the Crystallography Open Database"}, "values": {"host_band_gap_eV": 2.46, "stable_charges": null, "transition_levels": [{"charges": "+3/+2", "above_valence_band_eV": null, "below_conduction_band_eV": null}, {"charges": "+2/+1", "above_valence_band_eV": null, "below_conduction_band_eV": null}, {"charges": "+1/0", "above_valence_band_eV": null, "below_conduction_band_eV": null}, {"charges": "0/-1", "above_valence_band_eV": null, "below_conduction_band_eV": null}], "formation_energy_with_fermi_level_at_valence_band_top_eV": {"+3": null, "+2": null, "+1": null, "0": 2.41, "-1": 4.24}, "formation_energy_with_fermi_level_in_mid_gap_eV": null, "growth_for_these_energies": {"favours_the_defect": "most", "chemical_potentials_from_elements_at_0_K_eV": {"Ge": -0.84, "N": -1.28}, "in_equilibrium_with": ["solid Ca₃GeN₃ from OQMD", "solid Ca₇Ge₃N₂ from Alexandria"]}, "opposite_growth": {"chemical_potentials_from_elements_at_0_K_eV": {"Ge": -1.2, "N": -1.03}, "in_equilibrium_with": ["N₂ gas at 1000 K and 1 bar", "solid Ca₇GeN₆ from the Materials Project"], "adds_to_formation_energy_eV": 0.61}, "unpaired_electrons": {"+3": null, "+2": null, "+1": null, "0": 1, "-1": 0}, "capture_of_a_carrier": {"charge_before": -1, "captures": "hole", "zero_phonon_line_eV": 1.83, "relaxation_energy_eV": 0.52, "mean_phonon_energy_meV": 48, "huang_rhys_factor": null, "classical_barrier_to_nonradiative_capture_eV": null, "emission_peak_if_radiative_eV": 1.3, "emission_width_at_300_K_eV": 0.44}}, "ground_state": {"method": "r²SCAN", "program": "our DFT code", "energy_above_hull_meV_per_atom": 0, "magnetic_order": "none"}, "notes_on_the_results": {"notes": ["Charges from +3 to −1 were calculated, in a supercell of 72 atoms whose images lie 11.0 Å apart. There, at one mean-value k-point, away from Γ, VASP relaxed 18 defect structures with PBEsol, and then, with r²SCAN, the best at each charge that the defect held. A relaxation stops, often at its first step in the second functional, once it is predicted to gain under 4 meV more in the first or 8 meV in the second, and that gain is counted. One that runs out of steps may have up to 50 meV left. The size correction (after Kumagai and Oba) uses a static permittivity of 13.9 to 17.0 by axis. Of three sites it is on the one that is lowest at a charge of −1, by 1.37 and 1.85 eV in PBEsol. Its other charges were started only there, and on another site its levels may differ. Of the four sites that N has, only three were calculated.", "Aligned by the mean electrostatic potential, HSE06's valence-band top lies 0.52 eV below r²SCAN's, and its conduction-band bottom 0.10 eV above r²SCAN's, whose gap is 1.84 eV with the supercell's settings. Unless it is said below, a deep level stays put while those edges move, so its depth changes by that edge's shift.", "The formation energies and levels are from single points in our DFT code with r²SCAN, at the same k-point, on the structures that VASP relaxed: the perfect cell's and the defect's at charges of +3, +2, +1, 0 and −1. The elements' energies are our DFT code's too, as the chemical potentials are. The structures, the spins, the orbitals that decide which states count and the relaxation that follows a capture are VASP's. So are r²SCAN's own gap and band edges above, and the energy by which the perfect crystal traps a carrier, which therefore compares only roughly with the energies here.", "At a charge of −1, it has 1 Ge at 2.44 Å and 7 Ca at 2.61 to 3.42 Å, where N had 1 Ge at 1.95 Å and 5 Ca at 2.40 to 2.63 Å, and lies 0.7 Å off the site. At a charge of 0, with one unpaired electron and 51% of the atoms' spin on one Ge, it has 1 Ge at 2.48 Å and 7 Ca at 2.65 to 3.49 Å, where N had 1 Ge at 1.95 Å and 5 Ca at 2.40 to 2.63 Å, and lies 0.7 Å off the site. At a charge of +1, it has 1 N at 2.39 Å, 1 Ge at 2.40 Å and 4 Ca at 2.73 to 2.89 Å, where N had 1 Ge at 1.95 Å and 5 Ca at 2.40 to 2.63 Å (of which 1 Ca is now 3.11 Å away), and lies 0.6 Å off the site. At a charge of +2, with one unpaired electron and 56% of the atoms' spin on one Ge and one N, it has 1 N at 2.20 Å, 1 Ge at 2.42 Å and 1 Ca at 2.71 Å, where N had 1 Ge at 1.95 Å and 5 Ca at 2.40 to 2.63 Å (of which 4 Ca are now 2.83 to 3.20 Å away), and lies 0.6 Å off the site. At a charge of +3, with two unpaired electrons and 35% of the atoms' spin on one Ge, it has 1 N at 2.02 Å and 1 Ca at 2.75 Å, where N had 1 Ge at 1.95 Å and 5 Ca at 2.40 to 2.63 Å (of which 4 Ca are now 2.84 to 3.18 Å away and 1 Ge is now 2.52 Å away), and lies 0.6 Å off the site, and one N atom has moved 0.8 Å towards the defect's site.", "At a charge of −1 the defect can capture a hole from the valence-band top, which frees 1.83 eV. The atoms then move, by 1.9 amu^½ Å in mass-weighted distance, and give 0.52 eV to phonons, so the emission peaks at 1.30 eV. Of that relaxation, 0.22 eV is the correction for the cell's size, mostly for the ions' polarisation beyond it. The motion and its forces are only those within the cell. By the forces that set off that motion, the phonons' mean energy is 48 meV. That makes the band 0.37 eV wide at half its height in the cold, and 0.44 eV at 300 K. The classical barrier to capture and the Huang–Rhys factor are too sensitive to the small forces that were left on the initial structure to be given. Any error in HSE06's gap passes into these energies. Stiff modes rule the phonons' mean energy, so a Huang–Rhys factor made from it would be a lower bound. The hole is taken from its band's edge, though by this method it first traps itself in this crystal, by 0.27 eV, which would lower the zero-phonon line by as much. In our tests in GaN, this method's emission peaks were 0.15 to 0.9 eV too low.", "The spin isn't settled, since with no unpaired electrons the charge of +3 lies only about 0.01 eV higher than with two.", "A separate search, for the crystal's doping limits, found this defect lower at a charge of +5, +4, +3 and +2 (for a charged state, that is VASP's energy plus the two codes' difference in this study), though perhaps on another site. So a stable charge or a level may be missing or wrong here.", "By this method, the last hole at a charge of +3 is bound hardly more deeply, if at all, than one that traps itself in the perfect crystal, which gains 0.27 eV with its self-interaction avoided. So it may belong or pass to the host, and that charge may not be stable. Each charge's spin was chosen at a k-point that splits degenerate levels, and in PBEsol unless another came close there, so a higher one may be the true one. Only the nearest neighbours are listed, so longer bonds may be left out. HSE06 often makes so wide a gap too narrow, by a few tenths of an eV or, in the widest, by over 2 eV, so levels may lie further from one edge or both than is given, and one just inside the true gap may be missed. The edges' error also passes into the formation energies of charged states, and of those with a shallow or localised carrier.", "With two or more holes, this defect may have a lower structure than the search found, since the atoms around it can then bond or move in more ways than were tried. So the values that this is likeliest to change aren't given, and the others are for the structures that were found.", "At some charges this defect may have a lower structure than the one that is described here, on this site or another. So the values that this is likeliest to change aren't given, and the others are for the structures that were found."]}, "run_times": {"this_property": ["Our DFT code, r²SCAN single point (36 atoms, 16 k-points): 25 s on 4 vCPUs (Intel Xeon 6975P-C).", "Our DFT code, HSE06 single point (36 atoms, 16 k-points): 2.5 min on 32 vCPUs (Intel Xeon).", "Our DFT code, r²SCAN single point with band energies (36 atoms, 50 k-points, bands at 4 k-points): 47 s on 4 vCPUs (Intel Xeon 6975P-C).", "Our DFT code, r²SCAN DFPT Γ-point phonons, permittivity and Born charges with their ground state (36 atoms, 36 k-points, further k-points of its own for the field's response): 10 s on one H100 GPU.", "pydefect, finite-size charge corrections, 21 runs: 2 to 3 s each on 4 vCPUs (AMD EPYC), summing to 57 s.", "Our DFT code, r²SCAN single point, 6 runs (72 atoms, 1 k-point): from 17 s to 67 s (spin-polarised, charged cell) on 4 vCPUs (Intel Xeon), summing to 4.8 min.", "Its runs, timed or not, include those on the perfect crystal, and any on an element, but not those behind its hull of competing phases."]}}